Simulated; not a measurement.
{"formula": "LaAu7Ga5", "space_group": "Imm2", "property": "Bader charges", "method": {"name": "r²SCAN, with Bader's analysis of the density", "program": "our DFT code", "known_error": "In our tests on over 100 crystals, our DFT code's and VASP's mean charges of an element differed by 0.01 e in the median, and by about 0.3 e at most, in perchlorates, where our DFT code's match a calculation with all the electrons."}, "notes": ["Sites are numbered by element in the order of the structure's list, and are given only where an element's atoms differ by 0.05 e or more.", "A Bader charge is not an oxidation state: in a salt it's usually smaller, and in an alloy it also counts how the atoms share the space.", "Our own script averages the atoms' charges, and gives any maximum of the density on a bond between two like atoms of a non-metal or metalloid to those atoms.", "Electrons between the atoms, as in an electride, count as an atom's unless the density has a maximum there.", "The values leave out spin–orbit coupling."], "values": {"mean_charges_e": {"La": 1.67, "Au": -0.59, "Ga": 0.5}, "charges_of_unlike_sites_e": {"Au1": -0.66, "Au2": -0.46, "Au3": -0.55, "Au4": -0.68, "Au5": -0.56}, "mean_basin_volumes_Å3": {"La": 20.4, "Au": 21.4, "Ga": 13.4}}, "structure": {"cell": {"a": 5.52, "b": 9.45, "c": 9.101}, "sites": [["La", "2a", 0, 0, 0], ["Au", "2a", 0, 0, 0.3282], ["Au", "2a", 0, 0, 0.6606], ["Au", "2b", 0, 0.5, 0.2746], ["Au", "4d", 0, 0.3019, 0.5188], ["Au", "4d", 0, 0.3403, 0.9896], ["Ga", "2b", 0, 0.5, 0.742], ["Ga", "8e", 0.2427, 0.257, 0.2561]], "relaxed_in": "r²SCAN", "starting_structure": "a calculated one from the Alexandria database"}, "ground_state": {"method": "r²SCAN", "program": "our DFT code", "energy_above_hull_meV_per_atom": 93, "magnetic_order": "none"}, "run_times": {"this_property": ["Our DFT code, r²SCAN single point with Bader charges (13 atoms, 360 k-points): 19 s on 16 vCPUs (Intel Xeon)."]}}